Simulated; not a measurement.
{"material": "amorphous Si₀.₇P₀.₃O₂.₁₅ on GaN", "family": "amorphous insulators on GaN and silicon carbide", "design": {"channel": "GaN", "host": "Si", "guest": "P", "share": 0.3, "nitrogen": 0}, "what": "one periodic stack of amorphous Si₀.₇P₀.₃O₂.₁₅ and GaN(0001), with two interfaces", "formula": "Ga120H18N120O95P12Si28", "method": "Quenched from the melt with the learned potential PET-MAD, and partly relaxed in r²SCAN with the channel's inner planes held. The barriers use this stack's line-up, HSE06 edges for the channel, and dielectric-dependent PBE0 edges for the vibrating glass. The channel is two mirrored halves, whose backs are capped with hydrogen and face each other across a gap.", "check_against_measurements": {"summary": "Barriers for holes were compared with 18 photoemission values from three groups, mostly of simple oxides on GaN. A change of insulator within one group's values was 0.63 eV off, against 1.03 eV for predicting no change, but among the metal oxides alone it was hardly better than predicting no change. Barriers for electrons failed the same check (1.6 eV off, no better than no change), and oxynitrides, the interface's own dipole and the other properties are unchecked.", "properties": {"barrier for holes": {"bar": "missed, with an error in a change of 0.63 eV, where 0.5 was allowed and predicting no change gives 1.03", "least_change_taken_as_resolved": "0.65 eV"}}, "failed": {"barrier for electrons": "an error in a change of 1.63 eV, against a bar of 0.50 and 1.60 for predicting no change"}}, "known_limit": "Against 12 measured cases on GaN and SiC, ten of this method's conduction edges were within about 0.8 eV, as often high as low. MgO's was about 3 eV too low, and that of an oxide of Al and Ti 1.5 eV too high. So a change in the barrier for electrons between insulators was no better than predicting none.", "caveats": ["By our own rule, a cell is partly crystallised if its cations' strongest Bragg peak is over half a perfect crystal's. Glassy ones have 0.15 to 0.4 of it, and some lie between.", "The hybrid's gaps of these glasses can miss those of real films by about 2 eV either way. Silica's is 9.9 eV against a measured 8.9 (Afanas'ev and Stesmans, 2000), and MgO's barriers on GaN are 2.3 eV for holes and 0.1 for electrons, against a measured 1.2 and 2.8 (Supardan and colleagues, 2019)."], "against_photoemission": "This very pair wasn't compared. In the check's SiO₂ on GaN, the barrier for holes is within 0.1 eV of the median of 2 series of measurements (whose values span 1.2 eV). This design may miss by another amount.", "quench_ps": 13.8, "partly_crystallised": false, "strongest_bragg_peak_of_the_cations": 0.26, "barriers_ev": {"electrons": 3.247, "holes": 2.972}, "r2scan_gap_at_one_k_point_ev": 2.218, "largest_force_left_ev_angstrom": 0.113, "structure_from_learned_potential": {"lattice_angstrom": [[9.567, 5.524, 0.0], [-9.567, 5.524, 0.0], [0.0, 0.0, 47.264]], "sites_fractional": [["Ga", 0.9975, 0.4969, 0.5942], ["Ga", 0.1653, 0.8322, 0.595], ["Ga", 0.003, 0.0027, 0.5939], ["Ga", 0.1694, 0.3348, 0.5909], ["Ga", 0.332, 0.6628, 0.5925], ["Ga", 0.3321, 0.1654, 0.5922], ["Ga", 0.4985, 0.4946, 0.5903], ["Ga", 0.66, 0.8245, 0.5948], ["Ga", 0.4989, 0.9939, 0.5958], ["Ga", 0.661, 0.3303, 0.5948], ["Ga", 0.8398, 0.6774, 0.5939], ["Ga", 0.8345, 0.1676, 0.5941], ["N", 0.1647, 0.6633, 0.5812], ["N", 0.3347, 0.9965, 0.5813], ["N", 0.1665, 0.1666, 0.5776], ["N", 0.3349, 0.5009, 0.5778], ["N", 0.4987, 0.8301, 0.5799], ["N", 0.5, 0.3304, 0.5788], ["N", 0.6684, 0.6653, 0.5797], ["N", 0.8277, 0.9955, 0.5824], ["N", 0.665, 0.1641, 0.5815], ["N", 0.8313, 0.5013, 0.5821], ["N", 0.0062, 0.8394, 0.5787], ["N", 0.9984, 0.3327, 0.5797], ["Ga", 0.1663, 0.6664, 0.5393], ["Ga", 0.3335, 0.999, 0.5396], ["Ga", 0.1665, 0.1662, 0.5379], ["Ga", 0.3333, 0.5002, 0.5376], ["Ga", 0.5002, 0.8333, 0.539], ["Ga", 0.5, 0.3325, 0.5381], ["Ga", 0.6677, 0.6673, 0.5387], ["Ga", 0.8327, 0.9991, 0.5398], ["Ga", 0.6659, 0.1659, 0.5397], ["Ga", 0.8326, 0.5003, 0.5397], ["Ga", 0.0015, 0.8348, 0.5385], ["Ga", 0.9997, 0.3332, 0.5386], ["N", 0.0, 0.5, 0.5251], ["N", 0.1667, 0.8333, 0.5251], ["N", 0.0, 0.0, 0.5251], ["N", 0.1667, 0.3333, 0.5251], ["N", 0.3333, 0.6667, 0.5251], ["N", 0.3333, 0.1667, 0.5251], ["N", 0.5, 0.5, 0.5251], ["N", 0.6667, 0.8333, 0.5251], ["N", 0.5, 0.0, 0.5251], ["N", 0.6667, 0.3333, 0.5251], ["N", 0.8333, 0.6667, 0.5251], ["N", 0.8333, 0.1667, 0.5251], ["Ga", 0.0, 0.5, 0.4837], ["Ga", 0.1667, 0.8333, 0.4837], ["Ga", 0.0, 0.0, 0.4837], ["Ga", 0.1667, 0.3333, 0.4837], ["Ga", 0.3333, 0.6667, 0.4837], ["Ga", 0.3333, 0.1667, 0.4837], ["Ga", 0.5, 0.5, 0.4837], ["Ga", 0.6667, 0.8333, 0.4837], ["Ga", 0.5, 0.0, 0.4837], ["Ga", 0.6667, 0.3333, 0.4837], ["Ga", 0.8333, 0.6667, 0.4837], ["Ga", 0.8333, 0.1667, 0.4837], ["N", 0.1667, 0.6667, 0.4702], ["N", 0.3333, 1.0, 0.4702], ["N", 0.1667, 0.1667, 0.4702], ["N", 0.3333, 0.5, 0.4702], ["N", 0.5, 0.8333, 0.4702], ["N", 0.5, 0.3333, 0.4702], ["N", 0.6667, 0.6667, 0.4702], ["N", 0.8333, 1.0, 0.4702], ["N", 0.6667, 0.1667, 0.4702], ["N", 0.8333, 0.5, 0.4702], ["N", 0.0, 0.8333, 0.4702], ["N", 1.0, 0.3333, 0.4702], ["Ga", 0.1667, 0.6667, 0.4288], ["Ga", 0.3333, 1.0, 0.4288], ["Ga", 0.1667, 0.1667, 0.4288], ["Ga", 0.3333, 0.5, 0.4288], ["Ga", 0.5, 0.8333, 0.4288], ["Ga", 0.5, 0.3333, 0.4288], ["Ga", 0.6667, 0.6667, 0.4288], ["Ga", 0.8333, 1.0, 0.4288], ["Ga", 0.6667, 0.1667, 0.4288], ["Ga", 0.8333, 0.5, 0.4288], ["Ga", 0.0, 0.8333, 0.4288], ["Ga", 1.0, 0.3333, 0.4288], ["N", 0.0, 0.5, 0.4152], ["N", 0.1667, 0.8333, 0.4152], ["N", 0.0, 0.0, 0.4152], ["N", 0.1667, 0.3333, 0.4152], ["N", 0.3333, 0.6667, 0.4152], ["N", 0.3333, 0.1667, 0.4152], ["N", 0.5, 0.5, 0.4152], ["N", 0.6667, 0.8333, 0.4152], ["N", 0.5, 0.0, 0.4152], ["N", 0.6667, 0.3333, 0.4152], ["N", 0.8333, 0.6667, 0.4152], ["N", 0.8333, 0.1667, 0.4152], ["Ga", 0.0, 0.5, 0.3738], ["Ga", 0.1667, 0.8333, 0.3738], ["Ga", 0.0, 0.0, 0.3738], ["Ga", 0.1667, 0.3333, 0.3738], ["Ga", 0.3333, 0.6667, 0.3738], ["Ga", 0.3333, 0.1667, 0.3738], ["Ga", 0.5, 0.5, 0.3738], ["Ga", 0.6667, 0.8333, 0.3738], ["Ga", 0.5, 0.0, 0.3738], ["Ga", 0.6667, 0.3333, 0.3738], ["Ga", 0.8333, 0.6667, 0.3738], ["Ga", 0.8333, 0.1667, 0.3738], ["N", 0.1667, 0.6667, 0.3603], ["N", 0.3333, 1.0, 0.3603], ["N", 0.1667, 0.1667, 0.3603], ["N", 0.3333, 0.5, 0.3603], ["N", 0.5, 0.8333, 0.3603], ["N", 0.5, 0.3333, 0.3603], ["N", 0.6667, 0.6667, 0.3603], ["N", 0.8333, 1.0, 0.3603], ["N", 0.6667, 0.1667, 0.3603], ["N", 0.8333, 0.5, 0.3603], ["N", 0.0, 0.8333, 0.3603], ["N", 1.0, 0.3333, 0.3603], ["H", 0.3333, 1.0, 0.3387], ["H", 0.1667, 0.1667, 0.3387], ["H", 0.3333, 0.5, 0.3387], ["H", 0.5, 0.8333, 0.3387], ["H", 0.6667, 0.6667, 0.3387], ["H", 0.6667, 0.1667, 0.3387], ["H", 0.8333, 0.5, 0.3387], ["H", 0.0, 0.8333, 0.3387], ["H", 1.0, 0.3333, 0.3387], ["Ga", 0.0041, 0.4967, 0.9996], ["Ga", 0.1722, 0.8311, 0.0004], ["Ga", 0.0076, 0.9982, 0.0013], ["Ga", 0.1579, 0.322, 0.9969], ["Ga", 0.3379, 0.6637, 0.0004], ["Ga", 0.3323, 0.1692, 0.0001], ["Ga", 0.5024, 0.4942, 0.9966], ["Ga", 0.6662, 0.8361, 0.0025], ["Ga", 0.5006, 0.9991, 0.0006], ["Ga", 0.6717, 0.3339, 0.9999], ["Ga", 0.8353, 0.6602, 0.0046], ["Ga", 0.8319, 0.1683, 0.0018], ["N", 0.1706, 0.6656, 0.0137], ["N", 0.331, 0.0006, 0.0131], ["N", 0.1658, 0.166, 0.0146], ["N", 0.3325, 0.4911, 0.0106], ["N", 0.5006, 0.8328, 0.0155], ["N", 0.5034, 0.3325, 0.0134], ["N", 0.6685, 0.6665, 0.0124], ["N", 0.8392, 0.0005, 0.0133], ["N", 0.6635, 0.1651, 0.0143], ["N", 0.84, 0.4985, 0.0148], ["N", 0.0028, 0.8266, 0.0144], ["N", 0.0018, 0.3335, 0.0143], ["Ga", 0.1671, 0.6664, 0.0548], ["Ga", 0.333, 0.0006, 0.0547], ["Ga", 0.167, 0.1678, 0.055], ["Ga", 0.3327, 0.4974, 0.0533], ["Ga", 0.4994, 0.8334, 0.0557], ["Ga", 0.5005, 0.3335, 0.0544], ["Ga", 0.6654, 0.6658, 0.0549], ["Ga", 0.8349, 0.0008, 0.055], ["Ga", 0.6659, 0.1666, 0.0551], ["Ga", 0.8345, 0.4987, 0.0557], ["Ga", 0.0012, 0.8331, 0.0557], ["Ga", 0.0015, 0.334, 0.0549], ["N", 0.0, 0.5, 0.0685], ["N", 0.1667, 0.8333, 0.0685], ["N", 0.0, 0.0, 0.0685], ["N", 0.1667, 0.3333, 0.0685], ["N", 0.3333, 0.6667, 0.0685], ["N", 0.3333, 0.1667, 0.0685], ["N", 0.5, 0.5, 0.0685], ["N", 0.6667, 0.8333, 0.0685], ["N", 0.5, 0.0, 0.0685], ["N", 0.6667, 0.3333, 0.0685], ["N", 0.8333, 0.6667, 0.0685], ["N", 0.8333, 0.1667, 0.0685], ["Ga", 0.0, 0.5, 0.1099], ["Ga", 0.1667, 0.8333, 0.1099], ["Ga", 0.0, 0.0, 0.1099], ["Ga", 0.1667, 0.3333, 0.1099], ["Ga", 0.3333, 0.6667, 0.1099], ["Ga", 0.3333, 0.1667, 0.1099], ["Ga", 0.5, 0.5, 0.1099], ["Ga", 0.6667, 0.8333, 0.1099], ["Ga", 0.5, 0.0, 0.1099], ["Ga", 0.6667, 0.3333, 0.1099], ["Ga", 0.8333, 0.6667, 0.1099], ["Ga", 0.8333, 0.1667, 0.1099], ["N", 0.1667, 0.6667, 0.1234], ["N", 0.3333, 1.0, 0.1234], ["N", 0.1667, 0.1667, 0.1234], ["N", 0.3333, 0.5, 0.1234], ["N", 0.5, 0.8333, 0.1234], ["N", 0.5, 0.3333, 0.1234], ["N", 0.6667, 0.6667, 0.1234], ["N", 0.8333, 1.0, 0.1234], ["N", 0.6667, 0.1667, 0.1234], ["N", 0.8333, 0.5, 0.1234], ["N", 0.0, 0.8333, 0.1234], ["N", 1.0, 0.3333, 0.1234], ["Ga", 0.1667, 0.6667, 0.1649], ["Ga", 0.3333, 1.0, 0.1649], ["Ga", 0.1667, 0.1667, 0.1649], ["Ga", 0.3333, 0.5, 0.1649], ["Ga", 0.5, 0.8333, 0.1649], ["Ga", 0.5, 0.3333, 0.1649], ["Ga", 0.6667, 0.6667, 0.1649], ["Ga", 0.8333, 1.0, 0.1649], ["Ga", 0.6667, 0.1667, 0.1649], ["Ga", 0.8333, 0.5, 0.1649], ["Ga", 0.0, 0.8333, 0.1649], ["Ga", 1.0, 0.3333, 0.1649], ["N", 0.0, 0.5, 0.1784], ["N", 0.1667, 0.8333, 0.1784], ["N", 0.0, 0.0, 0.1784], ["N", 0.1667, 0.3333, 0.1784], ["N", 0.3333, 0.6667, 0.1784], ["N", 0.3333, 0.1667, 0.1784], ["N", 0.5, 0.5, 0.1784], ["N", 0.6667, 0.8333, 0.1784], ["N", 0.5, 0.0, 0.1784], ["N", 0.6667, 0.3333, 0.1784], ["N", 0.8333, 0.6667, 0.1784], ["N", 0.8333, 0.1667, 0.1784], ["Ga", 0.0, 0.5, 0.2198], ["Ga", 0.1667, 0.8333, 0.2198], ["Ga", 0.0, 0.0, 0.2198], ["Ga", 0.1667, 0.3333, 0.2198], ["Ga", 0.3333, 0.6667, 0.2198], ["Ga", 0.3333, 0.1667, 0.2198], ["Ga", 0.5, 0.5, 0.2198], ["Ga", 0.6667, 0.8333, 0.2198], ["Ga", 0.5, 0.0, 0.2198], ["Ga", 0.6667, 0.3333, 0.2198], ["Ga", 0.8333, 0.6667, 0.2198], ["Ga", 0.8333, 0.1667, 0.2198], ["N", 0.1667, 0.6667, 0.2333], ["N", 0.3333, 1.0, 0.2333], ["N", 0.1667, 0.1667, 0.2333], ["N", 0.3333, 0.5, 0.2333], ["N", 0.5, 0.8333, 0.2333], ["N", 0.5, 0.3333, 0.2333], ["N", 0.6667, 0.6667, 0.2333], ["N", 0.8333, 1.0, 0.2333], ["N", 0.6667, 0.1667, 0.2333], ["N", 0.8333, 0.5, 0.2333], ["N", 0.0, 0.8333, 0.2333], ["N", 1.0, 0.3333, 0.2333], ["H", 0.3333, 1.0, 0.2549], ["H", 0.1667, 0.1667, 0.2549], ["H", 0.3333, 0.5, 0.2549], ["H", 0.5, 0.8333, 0.2549], ["H", 0.6667, 0.6667, 0.2549], ["H", 0.6667, 0.1667, 0.2549], ["H", 0.8333, 0.5, 0.2549], ["H", 0.0, 0.8333, 0.2549], ["H", 1.0, 0.3333, 0.2549], ["O", 0.5111, 0.2819, 0.9286], ["Si", 0.0606, 0.3926, 0.7047], ["O", 0.6234, 0.412, 0.7453], ["O", 0.9257, 0.6698, 0.675], ["O", 0.7022, 0.5948, 0.7085], ["O", 0.9374, 0.0606, 0.6925], ["P", 0.1785, 0.0752, 0.7515], ["Si", 0.5824, 0.4412, 0.7143], ["O", 0.9716, 0.2443, 0.7894], ["O", 0.7196, 0.3998, 0.9641], ["O", 0.3002, 0.3161, 0.9138], ["O", 0.462, 0.5969, 0.6738], ["O", 0.1353, 0.7993, 0.6331], ["O", 0.8778, 0.7587, 0.6291], ["Si", 0.8853, 0.2562, 0.8813], ["O", 0.9345, 0.2666, 0.9135], ["Si", 0.6191, 0.2731, 0.6648], ["O", 0.9021, 0.9758, 0.796], ["O", 0.577, 0.2476, 0.872], ["O", 0.0515, 0.9647, 0.9656], ["O", 0.4405, 0.6769, 0.7206], ["P", 0.6918, 0.8317, 0.8803], ["Si", 0.6645, 0.3055, 0.76], ["O", 0.7688, 0.0827, 0.7585], ["O", 0.0368, 0.5149, 0.961], ["O", 0.2315, 0.4604, 0.7009], ["O", 0.2623, 0.3547, 0.8635], ["O", 0.2064, 0.7954, 0.9564], ["O", 0.8818, 0.0389, 0.9365], ["O", 0.2671, 0.0654, 0.916], ["O", 0.9972, 0.2812, 0.7305], ["O", 0.0018, 0.8768, 0.9119], ["O", 0.3996, 0.8299, 0.9156], ["O", 0.0139, 0.6314, 0.8545], ["P", 0.8746, 0.4883, 0.851], ["O", 0.9293, 0.8065, 0.7225], ["P", 0.9012, 0.3352, 0.6514], ["O", 0.4908, 0.9449, 0.6331], ["O", 0.1477, 0.0765, 0.7206], ["O", 0.6061, 0.765, 0.6335], ["Si", 0.3459, 0.2156, 0.9317], ["O", 0.5241, 0.898, 0.7451], ["Si", 0.1853, 0.1978, 0.6395], ["O", 0.8397, 0.2035, 0.6335], ["O", 0.5511, 0.5052, 0.9594], ["O", 0.188, 0.3374, 0.629], ["O", 0.3133, 0.1766, 0.6299], ["O", 0.3708, 0.6954, 0.9628], ["Si", 0.8389, 0.7176, 0.6948], ["O", 0.8869, 0.4025, 0.8762], ["O", 0.8189, 0.1993, 0.9646], ["O", 0.0006, 0.659, 0.7555], ["O", 0.436, 0.4485, 0.7162], ["O", 0.0692, 0.9255, 0.6728], ["Si", 0.9622, 0.8412, 0.9443], ["O", 0.7122, 0.7529, 0.8202], ["O", 0.6945, 0.6953, 0.8816], ["P", 0.4905, 0.1403, 0.8085], ["Si", 0.4256, 0.0523, 0.7517], ["P", 0.7776, 0.8226, 0.794], ["O", 0.0846, 0.4813, 0.7661], ["O", 0.44, 0.0194, 0.7854], ["P", 0.4754, 0.6264, 0.6404], ["O", 0.309, 0.2108, 0.9642], ["O", 0.0866, 0.2688, 0.9605], ["Si", 0.1327, 0.7167, 0.8781], ["Si", 0.4223, 0.8236, 0.8822], ["O", 0.4666, 0.98, 0.9628], ["Si", 0.6651, 0.536, 0.8845], ["P", 0.5884, 0.1283, 0.863], ["Si", 0.777, 0.9398, 0.6898], ["O", 0.7146, 0.5231, 0.9157], ["O", 0.0818, 0.6516, 0.9099], ["P", 0.6777, 0.938, 0.7496], ["O", 0.993, 0.2402, 0.8614], ["Si", 0.0816, 0.0594, 0.6883], ["O", 0.5663, 0.3442, 0.6882], ["Si", 0.3902, 0.8157, 0.7217], ["Si", 0.9554, 0.3211, 0.7617], ["Si", 0.9402, 0.2104, 0.9447], ["Si", 0.0655, 0.6499, 0.9439], ["Si", 0.9628, 0.7787, 0.7537], ["O", 0.0042, 0.3314, 0.6735], ["O", 0.974, 0.4682, 0.6339], ["O", 0.3351, 0.1379, 0.7556], ["O", 0.5889, 0.1109, 0.8289], ["O", 0.3725, 0.5614, 0.8977], ["O", 0.7601, 0.5243, 0.86], ["O", 0.1313, 0.1612, 0.7686], ["O", 0.3775, 0.1474, 0.8226], ["O", 0.193, 0.2041, 0.6743], ["O", 0.8244, 0.3486, 0.76], ["O", 0.3453, 0.6313, 0.6316], ["P", 0.3595, 0.4278, 0.8896], ["O", 0.6617, 0.8556, 0.9133], ["O", 0.0346, 0.0631, 0.6306], ["O", 0.1149, 0.0866, 0.8752], ["O", 0.5974, 0.2754, 0.7919], ["O", 0.8393, 0.7457, 0.7762], ["O", 0.0301, 0.5165, 0.7131], ["O", 0.7889, 0.3342, 0.6715], ["O", 0.7801, 0.8054, 0.6781], ["O", 0.7945, 0.7912, 0.947], ["O", 0.8556, 0.4259, 0.8231], ["O", 0.3427, 0.9394, 0.7284], ["Si", 0.1416, 0.9822, 0.894], ["O", 0.4992, 0.4373, 0.8793], ["O", 0.5369, 0.1131, 0.6748], ["Si", 0.5266, 0.9674, 0.6658], ["O", 0.6172, 0.3093, 0.6325], ["Si", 0.0255, 0.1383, 0.7956], ["O", 0.6571, 0.8913, 0.9649], ["O", 0.1697, 0.8768, 0.8756], ["O", 0.2511, 0.7008, 0.7379], ["O", 0.2734, 0.717, 0.8684], ["O", 0.1159, 0.173, 0.8235], ["Si", 0.3738, 0.8292, 0.949], ["P", 0.3906, 0.5481, 0.7032], ["P", 0.7482, 0.8994, 0.9408], ["O", 0.4684, 0.9831, 0.872], ["O", 0.7255, 0.1322, 0.8733], ["O", 0.4903, 0.5049, 0.6296], ["O", 0.5776, 0.1667, 0.7412], ["O", 0.7231, 0.8932, 0.7228], ["O", 0.8186, 0.9502, 0.8695], ["O", 0.4191, 0.845, 0.6877], ["Si", 0.0066, 0.7915, 0.6501], ["O", 0.1022, 0.9258, 0.7638], ["O", 0.9488, 0.693, 0.9542], ["Si", 0.1193, 0.2093, 0.8566], ["Si", 0.6241, 0.429, 0.943], ["Si", 0.0924, 0.594, 0.7436], ["O", 0.5473, 0.8018, 0.8689], ["O", 0.6799, 0.9844, 0.6737], ["O", 0.6681, 0.8298, 0.7731]]}, "structure_after_r2scan": {"lattice_angstrom": [[9.567, 5.524, 0.0], [-9.567, 5.524, 0.0], [0.0, 0.0, 47.264]], "sites_fractional": [["Ga", 0.9975, 0.498, 0.5938], ["Ga", 0.165, 0.8328, 0.5949], ["Ga", 0.0027, 0.0036, 0.5938], ["Ga", 0.1694, 0.3357, 0.5906], ["Ga", 0.3323, 0.664, 0.5923], ["Ga", 0.3322, 0.1663, 0.5921], ["Ga", 0.4988, 0.4961, 0.5902], ["Ga", 0.6605, 0.826, 0.5944], ["Ga", 0.4992, 0.9954, 0.5955], ["Ga", 0.6612, 0.3321, 0.5946], ["Ga", 0.8398, 0.6784, 0.5939], ["Ga", 0.8345, 0.1693, 0.594], ["N", 0.1649, 0.6643, 0.5811], ["N", 0.3344, 0.9972, 0.5813], ["N", 0.1666, 0.1674, 0.5775], ["N", 0.3351, 0.5019, 0.5777], ["N", 0.4989, 0.8313, 0.5798], ["N", 0.4998, 0.3317, 0.5788], ["N", 0.6688, 0.6665, 0.5797], ["N", 0.828, 0.9975, 0.5823], ["N", 0.6651, 0.1658, 0.5814], ["N", 0.8315, 0.5027, 0.582], ["N", 0.0062, 0.8403, 0.5788], ["N", 0.9986, 0.3338, 0.5796], ["Ga", 0.1664, 0.6665, 0.5392], ["Ga", 0.3334, 0.9991, 0.5395], ["Ga", 0.1666, 0.1663, 0.5378], ["Ga", 0.3334, 0.5003, 0.5375], ["Ga", 0.5002, 0.8334, 0.5388], ["Ga", 0.4999, 0.3327, 0.5381], ["Ga", 0.6677, 0.6674, 0.5386], ["Ga", 0.8327, 0.9993, 0.5397], ["Ga", 0.6658, 0.166, 0.5396], ["Ga", 0.8326, 0.5005, 0.5396], ["Ga", 0.0015, 0.8349, 0.5385], ["Ga", 0.9997, 0.3333, 0.5385], ["N", 0.0, 0.5, 0.5251], ["N", 0.1667, 0.8333, 0.5251], ["N", 0.0, 0.0, 0.5251], ["N", 0.1667, 0.3333, 0.5251], ["N", 0.3333, 0.6667, 0.5251], ["N", 0.3333, 0.1667, 0.5251], ["N", 0.5, 0.5, 0.5251], ["N", 0.6667, 0.8333, 0.5251], ["N", 0.5, 0.0, 0.5251], ["N", 0.6667, 0.3333, 0.5251], ["N", 0.8333, 0.6667, 0.5251], ["N", 0.8333, 0.1667, 0.5251], ["Ga", 0.0, 0.5, 0.4837], ["Ga", 0.1667, 0.8333, 0.4837], ["Ga", 0.0, 0.0, 0.4837], ["Ga", 0.1667, 0.3333, 0.4837], ["Ga", 0.3333, 0.6667, 0.4837], ["Ga", 0.3333, 0.1667, 0.4837], ["Ga", 0.5, 0.5, 0.4837], ["Ga", 0.6667, 0.8333, 0.4837], ["Ga", 0.5, 0.0, 0.4837], ["Ga", 0.6667, 0.3333, 0.4837], ["Ga", 0.8333, 0.6667, 0.4837], ["Ga", 0.8333, 0.1667, 0.4837], ["N", 0.1667, 0.6667, 0.4702], ["N", 0.3333, 1.0, 0.4702], ["N", 0.1667, 0.1667, 0.4702], ["N", 0.3333, 0.5, 0.4702], ["N", 0.5, 0.8333, 0.4702], ["N", 0.5, 0.3333, 0.4702], ["N", 0.6667, 0.6667, 0.4702], ["N", 0.8333, 1.0, 0.4702], ["N", 0.6667, 0.1667, 0.4702], ["N", 0.8333, 0.5, 0.4702], ["N", 0.0, 0.8333, 0.4702], ["N", 1.0, 0.3333, 0.4702], ["Ga", 0.1667, 0.6667, 0.4288], ["Ga", 0.3333, 1.0, 0.4288], ["Ga", 0.1667, 0.1667, 0.4288], ["Ga", 0.3333, 0.5, 0.4288], ["Ga", 0.5, 0.8333, 0.4288], ["Ga", 0.5, 0.3333, 0.4288], ["Ga", 0.6667, 0.6667, 0.4288], ["Ga", 0.8333, 1.0, 0.4288], ["Ga", 0.6667, 0.1667, 0.4288], ["Ga", 0.8333, 0.5, 0.4288], ["Ga", 0.0, 0.8333, 0.4288], ["Ga", 1.0, 0.3333, 0.4288], ["N", 0.0, 0.5, 0.4152], ["N", 0.1667, 0.8333, 0.4152], ["N", 0.0, 0.0, 0.4152], ["N", 0.1667, 0.3333, 0.4152], ["N", 0.3333, 0.6667, 0.4152], ["N", 0.3333, 0.1667, 0.4152], ["N", 0.5, 0.5, 0.4152], ["N", 0.6667, 0.8333, 0.4152], ["N", 0.5, 0.0, 0.4152], ["N", 0.6667, 0.3333, 0.4152], ["N", 0.8333, 0.6667, 0.4152], ["N", 0.8333, 0.1667, 0.4152], ["Ga", 0.0, 0.5, 0.3738], ["Ga", 0.1667, 0.8333, 0.3738], ["Ga", 0.0, 0.0, 0.3738], ["Ga", 0.1667, 0.3333, 0.3738], ["Ga", 0.3333, 0.6667, 0.3738], ["Ga", 0.3333, 0.1667, 0.3738], ["Ga", 0.5, 0.5, 0.3738], ["Ga", 0.6667, 0.8333, 0.3738], ["Ga", 0.5, 0.0, 0.3738], ["Ga", 0.6667, 0.3333, 0.3738], ["Ga", 0.8333, 0.6667, 0.3738], ["Ga", 0.8333, 0.1667, 0.3738], ["N", 0.1667, 0.6667, 0.3603], ["N", 0.3333, 1.0, 0.3603], ["N", 0.1667, 0.1667, 0.3603], ["N", 0.3333, 0.5, 0.3603], ["N", 0.5, 0.8333, 0.3603], ["N", 0.5, 0.3333, 0.3603], ["N", 0.6667, 0.6667, 0.3603], ["N", 0.8333, 1.0, 0.3603], ["N", 0.6667, 0.1667, 0.3603], ["N", 0.8333, 0.5, 0.3603], ["N", 0.0, 0.8333, 0.3603], ["N", 1.0, 0.3333, 0.3603], ["H", 0.3333, 1.0, 0.3387], ["H", 0.1667, 0.1667, 0.3387], ["H", 0.3333, 0.5, 0.3387], ["H", 0.5, 0.8333, 0.3387], ["H", 0.6667, 0.6667, 0.3387], ["H", 0.6667, 0.1667, 0.3387], ["H", 0.8333, 0.5, 0.3387], ["H", 0.0, 0.8333, 0.3387], ["H", 1.0, 0.3333, 0.3387], ["Ga", 0.0031, 0.4996, 0.9992], ["Ga", 0.1705, 0.833, 0.0004], ["Ga", 0.0064, 0.9997, 0.0014], ["Ga", 0.1562, 0.3233, 0.9966], ["Ga", 0.3365, 0.6653, 0.0001], ["Ga", 0.3313, 0.1707, 1.0], ["Ga", 0.5012, 0.4958, 0.9967], ["Ga", 0.6652, 0.8388, 0.0022], ["Ga", 0.4992, 0.0005, 0.0004], ["Ga", 0.671, 0.336, 0.9996], ["Ga", 0.8342, 0.6625, 0.0042], ["Ga", 0.8312, 0.1711, 0.0016], ["N", 0.1698, 0.6676, 0.0135], ["N", 0.3302, 0.0022, 0.013], ["N", 0.1648, 0.1676, 0.0145], ["N", 0.3309, 0.4925, 0.0105], ["N", 0.4994, 0.8344, 0.0153], ["N", 0.5028, 0.3339, 0.0134], ["N", 0.6674, 0.669, 0.0123], ["N", 0.8383, 0.0031, 0.0132], ["N", 0.6624, 0.1668, 0.0141], ["N", 0.8391, 0.5008, 0.0146], ["N", 0.0015, 0.8281, 0.0145], ["N", 0.0013, 0.3364, 0.0141], ["Ga", 0.1669, 0.6665, 0.0547], ["Ga", 0.3329, 0.0007, 0.0547], ["Ga", 0.1669, 0.168, 0.055], ["Ga", 0.3325, 0.4975, 0.0533], ["Ga", 0.4992, 0.8335, 0.0556], ["Ga", 0.5005, 0.3334, 0.0543], ["Ga", 0.6654, 0.6661, 0.0548], ["Ga", 0.8348, 0.0009, 0.0549], ["Ga", 0.6656, 0.1667, 0.055], ["Ga", 0.8345, 0.4989, 0.0556], ["Ga", 0.0012, 0.8332, 0.0557], ["Ga", 0.0015, 0.3344, 0.0548], ["N", 0.0, 0.5, 0.0685], ["N", 0.1667, 0.8333, 0.0685], ["N", 0.0, 0.0, 0.0685], ["N", 0.1667, 0.3333, 0.0685], ["N", 0.3333, 0.6667, 0.0685], ["N", 0.3333, 0.1667, 0.0685], ["N", 0.5, 0.5, 0.0685], ["N", 0.6667, 0.8333, 0.0685], ["N", 0.5, 0.0, 0.0685], ["N", 0.6667, 0.3333, 0.0685], ["N", 0.8333, 0.6667, 0.0685], ["N", 0.8333, 0.1667, 0.0685], ["Ga", 0.0, 0.5, 0.1099], ["Ga", 0.1667, 0.8333, 0.1099], ["Ga", 0.0, 0.0, 0.1099], ["Ga", 0.1667, 0.3333, 0.1099], ["Ga", 0.3333, 0.6667, 0.1099], ["Ga", 0.3333, 0.1667, 0.1099], ["Ga", 0.5, 0.5, 0.1099], ["Ga", 0.6667, 0.8333, 0.1099], ["Ga", 0.5, 0.0, 0.1099], ["Ga", 0.6667, 0.3333, 0.1099], ["Ga", 0.8333, 0.6667, 0.1099], ["Ga", 0.8333, 0.1667, 0.1099], ["N", 0.1667, 0.6667, 0.1234], ["N", 0.3333, 1.0, 0.1234], ["N", 0.1667, 0.1667, 0.1234], ["N", 0.3333, 0.5, 0.1234], ["N", 0.5, 0.8333, 0.1234], ["N", 0.5, 0.3333, 0.1234], ["N", 0.6667, 0.6667, 0.1234], ["N", 0.8333, 1.0, 0.1234], ["N", 0.6667, 0.1667, 0.1234], ["N", 0.8333, 0.5, 0.1234], ["N", 0.0, 0.8333, 0.1234], ["N", 1.0, 0.3333, 0.1234], ["Ga", 0.1667, 0.6667, 0.1649], ["Ga", 0.3333, 1.0, 0.1649], ["Ga", 0.1667, 0.1667, 0.1649], ["Ga", 0.3333, 0.5, 0.1649], ["Ga", 0.5, 0.8333, 0.1649], ["Ga", 0.5, 0.3333, 0.1649], ["Ga", 0.6667, 0.6667, 0.1649], ["Ga", 0.8333, 1.0, 0.1649], ["Ga", 0.6667, 0.1667, 0.1649], ["Ga", 0.8333, 0.5, 0.1649], ["Ga", 0.0, 0.8333, 0.1649], ["Ga", 1.0, 0.3333, 0.1649], ["N", 0.0, 0.5, 0.1784], ["N", 0.1667, 0.8333, 0.1784], ["N", 0.0, 0.0, 0.1784], ["N", 0.1667, 0.3333, 0.1784], ["N", 0.3333, 0.6667, 0.1784], ["N", 0.3333, 0.1667, 0.1784], ["N", 0.5, 0.5, 0.1784], ["N", 0.6667, 0.8333, 0.1784], ["N", 0.5, 0.0, 0.1784], ["N", 0.6667, 0.3333, 0.1784], ["N", 0.8333, 0.6667, 0.1784], ["N", 0.8333, 0.1667, 0.1784], ["Ga", 0.0, 0.5, 0.2198], ["Ga", 0.1667, 0.8333, 0.2198], ["Ga", 0.0, 0.0, 0.2198], ["Ga", 0.1667, 0.3333, 0.2198], ["Ga", 0.3333, 0.6667, 0.2198], ["Ga", 0.3333, 0.1667, 0.2198], ["Ga", 0.5, 0.5, 0.2198], ["Ga", 0.6667, 0.8333, 0.2198], ["Ga", 0.5, 0.0, 0.2198], ["Ga", 0.6667, 0.3333, 0.2198], ["Ga", 0.8333, 0.6667, 0.2198], ["Ga", 0.8333, 0.1667, 0.2198], ["N", 0.1667, 0.6667, 0.2333], ["N", 0.3333, 1.0, 0.2333], ["N", 0.1667, 0.1667, 0.2333], ["N", 0.3333, 0.5, 0.2333], ["N", 0.5, 0.8333, 0.2333], ["N", 0.5, 0.3333, 0.2333], ["N", 0.6667, 0.6667, 0.2333], ["N", 0.8333, 1.0, 0.2333], ["N", 0.6667, 0.1667, 0.2333], ["N", 0.8333, 0.5, 0.2333], ["N", 0.0, 0.8333, 0.2333], ["N", 1.0, 0.3333, 0.2333], ["H", 0.3333, 1.0, 0.2549], ["H", 0.1667, 0.1667, 0.2549], ["H", 0.3333, 0.5, 0.2549], ["H", 0.5, 0.8333, 0.2549], ["H", 0.6667, 0.6667, 0.2549], ["H", 0.6667, 0.1667, 0.2549], ["H", 0.8333, 0.5, 0.2549], ["H", 0.0, 0.8333, 0.2549], ["H", 1.0, 0.3333, 0.2549], ["O", 0.5074, 0.2849, 0.9281], ["Si", 0.0609, 0.3979, 0.7046], ["O", 0.6222, 0.4157, 0.7453], ["O", 0.9256, 0.6734, 0.6752], ["O", 0.7021, 0.5991, 0.7085], ["O", 0.9375, 0.0645, 0.6923], ["P", 0.178, 0.0799, 0.7515], ["Si", 0.5825, 0.4455, 0.7142], ["O", 0.9707, 0.2497, 0.7892], ["O", 0.7161, 0.4005, 0.9636], ["O", 0.2962, 0.32, 0.9141], ["O", 0.4619, 0.6, 0.6736], ["O", 0.1351, 0.8019, 0.6331], ["O", 0.8774, 0.7593, 0.6291], ["Si", 0.8806, 0.2622, 0.8813], ["O", 0.9305, 0.2727, 0.9134], ["Si", 0.6198, 0.2777, 0.6646], ["O", 0.9023, 0.9818, 0.7959], ["O", 0.5714, 0.2522, 0.8717], ["O", 0.0473, 0.9682, 0.9653], ["O", 0.441, 0.6815, 0.7204], ["P", 0.687, 0.8372, 0.8801], ["Si", 0.6632, 0.3095, 0.7601], ["O", 0.7683, 0.0879, 0.7583], ["O", 0.0319, 0.5181, 0.9603], ["O", 0.2317, 0.4652, 0.7008], ["O", 0.2575, 0.361, 0.864], ["O", 0.2025, 0.7983, 0.9561], ["O", 0.878, 0.0444, 0.9361], ["O", 0.2627, 0.0692, 0.9157], ["O", 0.9967, 0.2866, 0.7304], ["O", 0.9972, 0.8817, 0.9115], ["O", 0.3946, 0.8329, 0.9154], ["O", 0.0079, 0.6366, 0.8541], ["P", 0.8685, 0.4934, 0.8509], ["O", 0.9293, 0.8113, 0.7224], ["P", 0.9014, 0.3387, 0.6513], ["O", 0.4913, 0.9487, 0.6329], ["O", 0.1472, 0.0808, 0.7206], ["O", 0.6061, 0.7666, 0.6332], ["Si", 0.3424, 0.2189, 0.9315], ["O", 0.524, 0.9026, 0.745], ["Si", 0.1852, 0.1993, 0.6394], ["O", 0.8402, 0.2066, 0.6335], ["O", 0.5477, 0.5064, 0.9594], ["O", 0.187, 0.3382, 0.6287], ["O", 0.3135, 0.1786, 0.6298], ["O", 0.3661, 0.6968, 0.9624], ["Si", 0.8388, 0.7217, 0.6948], ["O", 0.8816, 0.4083, 0.8761], ["O", 0.8161, 0.2035, 0.9646], ["O", 0.0008, 0.664, 0.7554], ["O", 0.4359, 0.4528, 0.716], ["O", 0.0691, 0.9287, 0.6728], ["Si", 0.958, 0.8452, 0.9439], ["O", 0.7127, 0.7587, 0.8202], ["O", 0.6899, 0.7011, 0.8817], ["P", 0.4875, 0.1436, 0.8084], ["Si", 0.4248, 0.0562, 0.7516], ["P", 0.7779, 0.8284, 0.794], ["O", 0.0841, 0.4862, 0.7659], ["O", 0.4386, 0.023, 0.7853], ["P", 0.4752, 0.6285, 0.6402], ["O", 0.3071, 0.2128, 0.9642], ["O", 0.0839, 0.2735, 0.9601], ["Si", 0.1276, 0.7221, 0.8776], ["Si", 0.4169, 0.8279, 0.882], ["O", 0.4639, 0.9816, 0.9626], ["Si", 0.6602, 0.5417, 0.8846], ["P", 0.5835, 0.1329, 0.863], ["Si", 0.7769, 0.9438, 0.6897], ["O", 0.7105, 0.527, 0.9156], ["O", 0.0773, 0.6565, 0.9094], ["P", 0.6776, 0.943, 0.7495], ["O", 0.9883, 0.2464, 0.8613], ["Si", 0.0816, 0.063, 0.6882], ["O", 0.567, 0.349, 0.688], ["Si", 0.3903, 0.82, 0.7216], ["Si", 0.9546, 0.3263, 0.7616], ["Si", 0.9371, 0.216, 0.9445], ["Si", 0.0612, 0.6537, 0.9434], ["Si", 0.9628, 0.7836, 0.7536], ["O", 0.0048, 0.336, 0.6734], ["O", 0.9739, 0.4709, 0.6336], ["O", 0.3346, 0.1423, 0.7555], ["O", 0.5853, 0.1147, 0.829], ["O", 0.3667, 0.5656, 0.8986], ["O", 0.7544, 0.5298, 0.86], ["O", 0.1309, 0.1663, 0.7686], ["O", 0.3736, 0.1501, 0.8223], ["O", 0.1932, 0.2068, 0.6741], ["O", 0.8233, 0.3532, 0.76], ["O", 0.3454, 0.6335, 0.6314], ["P", 0.3544, 0.4328, 0.8902], ["O", 0.6576, 0.8616, 0.9132], ["O", 0.0351, 0.0637, 0.6305], ["O", 0.11, 0.0927, 0.8753], ["O", 0.5948, 0.2784, 0.7918], ["O", 0.8395, 0.7515, 0.7761], ["O", 0.0306, 0.522, 0.7129], ["O", 0.7894, 0.3382, 0.6713], ["O", 0.7797, 0.8092, 0.6781], ["O", 0.7905, 0.796, 0.9465], ["O", 0.8481, 0.4302, 0.8231], ["O", 0.3425, 0.9435, 0.7283], ["Si", 0.1367, 0.9875, 0.8937], ["O", 0.4941, 0.4435, 0.8796], ["O", 0.5372, 0.1178, 0.6747], ["Si", 0.5266, 0.9718, 0.6657], ["O", 0.6181, 0.3133, 0.6323], ["Si", 0.025, 0.1444, 0.7956], ["O", 0.6542, 0.8959, 0.9648], ["O", 0.1642, 0.8822, 0.8751], ["O", 0.2513, 0.7054, 0.7379], ["O", 0.2682, 0.7225, 0.8679], ["O", 0.1141, 0.1797, 0.8237], ["Si", 0.3696, 0.8312, 0.9488], ["P", 0.3908, 0.5524, 0.7031], ["P", 0.7446, 0.9047, 0.9405], ["O", 0.4636, 0.9877, 0.8719], ["O", 0.7209, 0.1377, 0.8734], ["O", 0.4896, 0.5066, 0.6295], ["O", 0.5769, 0.1706, 0.7411], ["O", 0.7231, 0.8978, 0.7227], ["O", 0.8135, 0.9553, 0.8691], ["O", 0.4191, 0.8495, 0.6876], ["Si", 0.0066, 0.7943, 0.6502], ["O", 0.1019, 0.9307, 0.7638], ["O", 0.9449, 0.697, 0.9537], ["Si", 0.1149, 0.2157, 0.8567], ["Si", 0.6208, 0.4311, 0.9428], ["Si", 0.0926, 0.5991, 0.7435], ["O", 0.5423, 0.8066, 0.8687], ["O", 0.6797, 0.9884, 0.6737], ["O", 0.6684, 0.8352, 0.773]]}, "definitions": "The barrier for holes is the channel's valence edge less the insulator's, and that for electrons is the insulator's conduction edge less the channel's. By our own rule, the glass's valence edge passes over one filled level for every 20 anions, which in oxides usually puts it 0.2 to 0.7 eV under the highest, and with nitrogen can put it further. Its conduction edge passes over up to as many empty levels that are spread over fewer than ten atoms.", "run_times": ["r²SCAN and HSE06 on the channel's crystal (4 atoms): 11 s on 16 vCPUs (Intel Xeon).", "melt, quench and vibrations of the glass with PET-MAD, 6 runs (107 atoms): 1,689 to 2,292 s each on 4 vCPUs (AMD EPYC).", "r²SCAN relaxation of the glass in the DFT code, 6 runs (107 atoms): 137 to 376 s each on 16 vCPUs (AMD EPYC).", "levels of the glass in the DFT code, once with HSE06 and twice with dielectric-dependent PBE0, 6 runs (107 atoms): 205 to 397 s each on 16 vCPUs (AMD EPYC, Intel Xeon).", "melt and quench of the insulator on the channel with PET-MAD, 10 runs (303 atoms): 661 to 2,036 s each on 16 vCPUs (AMD EPYC, Intel Xeon).", "r²SCAN relaxation of the stack in the DFT code, 10 runs (393 atoms): 378 to 1,848 s each on 16 vCPUs (AMD EPYC, Intel Xeon)."]}